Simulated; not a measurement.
{"fragment": "SiH2I", "formula": "SiH2I", "face": "HfSi(210)", "about": "Part of a network of reactions for the thermal atomic layer deposition of HfSi on itself. The slab was cut from the crystal at rev-vdW-DF2's lattice (a = 6.878, b = 3.778, c = 5.234 Å), and is 6.0 Å thick, with its lowest 42% of atoms held and Si outermost. In rev-vdW-DF2 it had the lowest surface energy of 39 endings of 9 low-index faces that aren't polar, each in its smallest cell, at chemical potentials midway between those of the film's equilibria with its two neighbouring solids. In rev-vdW-DF2's tests of this slab with Cl, CO and an adatom, a finer k-mesh than the energies' moved an energy of adsorption by up to 0.004 eV (0.2%), a wider cell (where the site was the same) by 0.009 eV (0.5%), and more held layers by 0.07 eV (4.1%), where the percentages are of those energies' mean size.", "method": "Plane-wave PAW DFT. rev-vdW-DF2 made the structures and vibrations, from starts that learned potentials proposed, and r²SCAN+rVV10, optB88-vdW and RPBE are single points on those structures. optB88-vdW is close kin to rev-vdW-DF2, so their agreement shows little, and RPBE has no dispersion, so it binds large fragments too weakly. A star marks what is adsorbed. Each fragment is alone in its cell on a clean face, where a film that grows is crowded and rough. Energies are electronic, with no zero-point energy unless they say so. The slab is Hf24Si24, with its lowest 20 atoms held, in a cell of 1.07 nm² by 22.5 Å, with a dipole correction. Its k-mesh is 2×2 shifted for structures and 3×3 for energies, which are extrapolated from a Gaussian smearing of 0.2 eV. Each energy had a search for lower electronic states. rev-vdW-DF2's also tested for a magnet, and the other methods have spin only where it found one. Free molecules and solids were relaxed in rev-vdW-DF2 too, in cells and meshes of their own, and each method has one cutoff for them and the slab. Atoms count as bonded within 1.22 times the sum of their covalent radii plus 0.1 Å, and hollows of different stacking aren't told apart. Wavenumbers are with the slab held still, so by the reduced mass the stretch of a bond to one of its atoms is too low, by up to about half where that atom is much the lighter.", "search": "The learned potential PET-MAD relaxed 40 starts, which were made by docking it at random sites. It then tried 16 changes to the lowest. Another learned potential relaxed 96 more starts. DFT relaxed 5 of the proposed structures.", "known_errors": ["Against 9 binding energies of H, O and small molecules on Ru, Rh and Ir, derived from measurements, the mean absolute error was 0.33 eV (29% of the mean size) in rev-vdW-DF2, 0.49 (43%) in r²SCAN+rVV10, 0.33 (29%) in optB88-vdW and 0.29 (25%) in RPBE. In rev-vdW-DF2, all of them were too strong. RPBE's error is mostly that of NH₃ and two alkanes, which it binds too weakly or not at all. In rev-vdW-DF2, 7 differences between them of over 0.2 eV (0.61 on average) were 25% off, and 100% had the right sign. So rev-vdW-DF2 missed our pass mark (0.2 eV and 25%, with differences under 50% off and 85% right in sign). Trends between faces are barely tested. No measured case had a halogen, a precursor or a large ligand, or was on Mo or a compound.", "A random 75 early fragments were searched again, about three times as hard and from another seed. In rev-vdW-DF2 that found a state over 0.1 eV lower (3% of a mean formation energy) in 6 of them, by at most 0.8 eV. The larger ones among them had had about 50 to 65 starts on PET-MAD, where later ones have 112."], "first_starts_that_became_something_else_on_PET-MAD": {"SiH2* + I*": 26}, "formation_energy_eV": {"reaction": "SiH4(g) + HI(g) → SiH2I* + 1.5 H2(g)", "rev-vdW-DF2": -2.33, "r²SCAN+rVV10": -2.36, "optB88-vdW": -2.3, "RPBE": -1.43, "range": "0.93 eV, 44% of their mean size (0.06 eV without RPBE)", "signs": "agree"}, "in_rev-vdW-DF2": {"bonded": "Si to 2 Hf and 1 Si; H to 1 Hf; I to 1 Hf", "bonds_to_the_slab_Å": {"Si1–Hf(s)": [2.62, 2.97], "Si1–Si(s)": [2.84], "H2–Hf(s)": [2.1], "I4–Hf(s)": [2.98]}, "own_bonds_Å": {"Si1–H2": 1.61, "Si1–H3": 1.5, "Si1–I4": 2.81}, "bader_charge_e": -0.7, "bader_charges_e": {"Si1": 1.07, "H2": -0.66, "H3": -0.62, "I4": -0.48}, "work_function_eV": {"clean": 4.4, "with_it": 4.67}, "d_band_centre_of_the_bonded_atoms_when_clean_eV": 1.4, "largest_move_of_a_slab_atom_Å": 0.19, "wavenumbers_cm-1": "36 53 82 134 175 265 457 584 660 1132 1539 2080", "poses_and_their_eV_above_it_on_the_structures_mesh": [["Si to 2 Hf and 1 Si; H to 1 Hf; I to 1 Hf", 0.0], ["Si to 2 Hf and 1 Si; H to 1 Hf; I to 1 Hf", 0.31], ["Si to 2 Hf and 2 Si; H to 1 Hf; I to 1 Hf", 0.4]], "structure_Å": "Si1 0.00 0.00 1.54; H2 -0.59 -1.50 1.58; H3 0.68 -0.07 2.88; I4 -2.35 1.19 2.51; Hf(s) 0.41 0.95 -0.87; Hf(s) -0.23 -2.30 -0.33; Si(s) 2.12 -1.05 -0.02; Hf(s) -2.59 2.27 -0.25"}, "doubts": ["Some of these results are doubtful; see the notes after them."], "notes_on_the_results": {"doubts": ["In DFT 1 of its 5 starts didn't stay whole, and the lowest of those became SiH2* + I*, so this minimum may be a high and short-lived one, whose energy is no guide to how strongly the face binds it."]}, "run_times": ["a search for a fragment's poses with the learned potential PET-MAD (52 atoms): 124 s on 16 vCPUs (AMD EPYC).", "relaxations with a learned potential, and not DFT (52 atoms): 16 s on one shared H100.", "rev-vdW-DF2 relaxation of a slab, 6 runs (48 to 52 atoms): 69 to 180 s each on 16 vCPUs (AMD EPYC, Intel Xeon).", "rev-vdW-DF2 single point on a slab, with a search for lower electronic states, 3 runs (48 to 52 atoms): 25 to 637 s each on 16 vCPUs (Intel Xeon).", "r²SCAN+rVV10 single point on a slab, with a search for lower electronic states, 2 runs (48 to 52 atoms): 90 to 256 s each on 16 vCPUs (AMD EPYC, Intel Xeon).", "optB88-vdW single point on a slab, with a search for lower electronic states, 2 runs (48 to 52 atoms): 38 to 50 s each on 16 vCPUs (AMD EPYC).", "RPBE single point on a slab, with a search for lower electronic states, 2 runs (48 to 52 atoms): 24 to 42 s each on 16 vCPUs (AMD EPYC, Intel Xeon).", "rev-vdW-DF2 force constants of an adsorbate by finite differences in the DFT code (52 atoms): 491 s on 16 vCPUs (Intel Xeon)."]}